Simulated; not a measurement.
{"formula": "Ba3Be2O5", "space_group": "P2_1/c", "property": "electric field gradients and quadrupole couplings", "method": {"name": "r²SCAN", "program": "dft", "known_error": "In our tests on 74 crystals, 83 quadrupole couplings of various elements lay typically 10% from the measured ones, and within 25% four times in five, though small ones can be far off."}, "notes": ["The gradients are for atoms at rest. Vzz is the tensor's principal value of largest size. A coupling is the size of eQVzz/h, for the isotope's tabulated quadrupole moment Q (Stone, IAEA, INDC(NDS)-0833, 2021). A site's number counts its element's sites in the structure's order.", "The remaining notes are on the crystal's structure and ground state.", "The gap in r²SCAN is typically 20 to 30% too narrow, by our tests."], "caution": "Some of these results are doubtful; see the notes after them.", "values": {"sites": {"Ba1": {"Vzz_1e21_V_per_m2": -6.6, "asymmetry": 0.89, "isotope": "137Ba", "quadrupole_coupling_size_MHz": 37.6, "highest_NQR_line_MHz": 21.1}, "Ba2": {"Vzz_1e21_V_per_m2": 19.3, "asymmetry": 0.69, "isotope": "137Ba", "quadrupole_coupling_size_MHz": 110, "highest_NQR_line_MHz": 59.4}, "Be": {"Vzz_1e21_V_per_m2": 1.24, "asymmetry": 0.28, "isotope": "9Be", "quadrupole_coupling_size_MHz": 1.58, "highest_NQR_line_MHz": 0.8}, "O1": {"Vzz_1e21_V_per_m2": -4.69, "asymmetry": 0.14, "Vzz_axis": "at 87° to its shortest bond (to Be)", "isotope": "17O", "quadrupole_coupling_size_MHz": 2.9, "highest_NQR_line_MHz": 0.868}, "O2": {"Vzz_1e21_V_per_m2": 3.17, "asymmetry": 0.7, "Vzz_axis": "at 89° to its shortest bond (to Be)", "isotope": "17O", "quadrupole_coupling_size_MHz": 1.96, "highest_NQR_line_MHz": 0.545}, "O3": {"Vzz_1e21_V_per_m2": -1.7, "asymmetry": 0.8, "Vzz_axis": "at 84° to its shortest bond (to Be)", "isotope": "17O", "quadrupole_coupling_size_MHz": 1.05, "highest_NQR_line_MHz": 0.287}}}, "structure": {"cell": {"a": 3.981, "b": 10.152, "c": 8.36, "beta": 101.15}, "sites": [["Ba", "2a", 0, 0, 0], ["Ba", "4e", 0.4845, 0.1806, 0.6354], ["Be", "4e", 0.1481, 0.6016, 0.1356], ["O", "2c", 0, 0, 0.5], ["O", "4e", 0.0756, 0.7488, 0.0921], ["O", "4e", 0.4064, 0.5561, 0.2876]], "relaxed_in": "r²SCAN", "starting_structure": "a guess, made by putting other elements into another crystal's structure, and relaxing or resizing it with learned potentials"}, "ground_state": {"method": "r²SCAN", "program": "dft", "energy_above_hull_meV_per_atom": 10, "magnetic_order": "none"}, "notes_on_the_results": {"notes": ["By Löwdin's projections, O1's p orbital along the axis of Vzz holds 1.73 electrons, and the two across it 1.65 each on average; O2's p orbital along the axis of Vzz holds 1.64 electrons, and the two across it 1.69 each on average; O3's p orbital along the axis of Vzz holds 1.69 electrons, and the two across it 1.66 each on average. These counts move charge from anions to cations, so they compare only between sites with like neighbours, and to about 0.03 electron. In our tests an imbalance of under 0.2 electron followed the gradient poorly.", "Where the asymmetry is near 1, Vzz's sign and axis say little."]}, "run_times": {"this_property": ["r²SCAN single point with electric field gradients (20 atoms, 120 k-points): 7 s on 16 vCPUs (AMD EPYC).", "r²SCAN single point (20 atoms, 120 k-points): 12 s on 16 vCPUs (AMD EPYC).", "Together these used 5.1 vCPU-minutes."]}}